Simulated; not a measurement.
{"material": "amorphous Hf₇₁Y₂₉ oxide", "family": "amorphous high-κ oxides", "design": {"base": "Hf", "second": "Y", "second_percent": 29, "third": null, "third_percent": 0, "fourth": null, "fourth_percent": 0, "nitrogen": 0}, "nominal_atomic_percent": {"Hf": 24.87, "O": 64.97, "Y": 10.16}, "method": "One cell of this glass, which learned potentials quenched from the melt and DFT then relaxed. One cell's values scatter about the glass's. Springs kept the hot anions from pairing. So fast a quench leaves more disorder than a real glass has, and the composition may really crystallise or unmix. VASP then calculated the cells in r²SCAN+rVV10 at one k-point, without spin. A cell counts as relaxed if no force is over 0.15 eV/Å. A learned potential proposes how the ions follow a strain or a field, and directions in which it slides are pinned. That can leave one cell's modulus a fifth too high. The moduli are Voigt's averages, an upper bound. Neighbours are counted within 1.32 times the cation's usual distance to its three nearest anions, and their means are over the cations. The mean bond length averages each kind of bond's median. The formation energy is from the elements' crystals and molecules, whose runs had their own cutoff and k-meshes, with no correction. The electrons' responses are plain r²SCAN's. The spectrum is of independent electrons on a finer mesh, with the empty bands raised by HSE06's shift. Tauc's line is fitted where α is 30,000 to 200,000 per cm, and no gap is given where it ends well below the cells' lowest transitions. The index is at 633 nm, from ε∞ in a finite field, with that spectrum's dispersion.", "check_against_measurements": {"summary": "Against measurements on dense films and bulk glasses of oxides and oxynitrides, this method's mean error, and its root-mean-square error in a change, were: density 1% low and 5% (45 cases); Young's modulus 18% low and 21% (29 cases); index 1% high and 3% (34 cases); dielectric constant κ 3% low and 37% (76 cases); Tauc gap 13% low and 23% (31 cases, and 1 with no value). Over amorphous materials of all sorts, they were 1% high and 2% for 50 bond lengths, and 1% high and 13% for 53 coordination numbers. No formation energy or thermal conductivity was compared.", "properties": {"density": {"bar": "met", "least_change_taken_as_resolved": "12%"}, "Young's modulus": {"bar": "missed, with an error in a change of 21% (23% among films), against a bar of 11% and 64% for predicting no change", "least_change_taken_as_resolved": "26%"}, "refractive index": {"bar": "missed, with an error in a change of 4.1% among films, against a bar of 3.5% and 19% for predicting no change", "least_change_taken_as_resolved": "7%"}, "dielectric constant κ": {"bar": "missed, with an error in a change of 37% (45% among films), against a bar of 15% and 90% for predicting no change", "least_change_taken_as_resolved": "57%"}, "Tauc gap": {"bar": "missed, with an error in a change of 23%, against a bar of 9% and 39% for predicting no change", "least_change_taken_as_resolved": "26%"}, "mean bond length": {"bar": "missed, with an error in a change of 2.7% among films, against a bar of 2% and 22% for predicting no change", "least_change_taken_as_resolved": "4%"}, "mean coordination number": {"bar": "missed, with an error in a change of 13% (15% among films), against a bar of 10% and 69% for predicting no change", "least_change_taken_as_resolved": "17%"}}}, "atoms_in_the_cell": {"Hf": 24, "O": 63, "Y": 10}, "density_g_per_cm3": 8.488, "youngs_modulus_gpa": 136.318, "mean_coordination": 6.529, "mean_bond_length_angstrom": 2.173, "formation_energy_ev_per_atom": -3.773, "bulk_modulus_gpa": 145.124, "shear_modulus_gpa": 50.735, "failures": [], "structure_from_the_learned_potential": {"cubic_cell_side_angstrom": 10.683, "positions_angstrom": {"Hf": [[4.933, 7.224, 7.251], [8.335, 10.346, 2.129], [4.333, 3.403, 6.235], [6.652, 5.443, 5.365], [9.299, 5.745, 0.149], [8.985, 3.007, 6.903], [9.839, 10.025, 4.964], [4.366, 6.212, 3.38], [3.635, 2.159, 10.069], [3.869, 9.34, 10.49], [1.312, 7.907, 1.977], [2.653, 8.932, 4.967], [9.411, 2.988, 2.862], [9.007, 6.731, 7.225], [1.301, 2.321, 5.285], [3.473, 5.818, 10.369], [8.791, 6.667, 3.169], [9.784, 2.29, 10.302], [2.223, 3.335, 2.21], [6.774, 1.012, 10.334], [6.278, 6.992, 0.796], [7.067, 1.813, 4.864], [7.434, 10.071, 7.12], [6.035, 3.867, 1.838]], "O": [[2.407, 5.782, 8.729], [6.283, 0.092, 8.641], [2.754, 1.729, 6.51], [3.235, 0.217, 9.21], [2.744, 7.504, 3.49], [0.297, 6.468, 6.825], [1.996, 2.502, 9.037], [8.649, 6.103, 5.152], [10.322, 4.264, 10.018], [9.258, 4.872, 2.112], [4.143, 9.99, 4.311], [2.16, 1.614, 3.539], [9.097, 8.936, 6.673], [8.456, 1.716, 1.19], [4.919, 0.45, 0.407], [2.519, 4.104, 5.822], [2.851, 7.511, 0.501], [5.126, 5.176, 7.045], [0.59, 3.637, 3.717], [2.905, 4.029, 0.318], [3.09, 7.28, 6.15], [0.22, 6.965, 0.51], [2.663, 1.601, 1.048], [0.843, 9.318, 4.185], [8.237, 7.349, 1.237], [5.676, 9.248, 6.547], [8.553, 4.788, 7.784], [7.632, 10.483, 5.089], [0.239, 2.631, 1.449], [5.453, 7.819, 2.476], [0.035, 0.529, 10.363], [0.108, 6.818, 3.302], [2.657, 5.09, 3.047], [4.403, 2.917, 2.454], [5.273, 6.068, 9.55], [0.124, 0.758, 5.969], [2.621, 9.704, 1.588], [9.012, 2.647, 4.852], [7.894, 2.435, 9.381], [7.885, 1.291, 6.879], [3.858, 8.282, 8.653], [4.86, 5.55, 1.456], [5.662, 8.575, 10.567], [0.529, 9.188, 8.76], [5.673, 2.896, 0.048], [6.52, 0.143, 2.784], [7.288, 5.062, 0.243], [6.886, 5.668, 3.226], [4.969, 4.544, 4.517], [4.735, 2.703, 8.208], [7.239, 2.903, 3.125], [5.168, 1.648, 5.449], [8.001, 10.113, 0.156], [10.46, 9.286, 1.649], [6.918, 3.532, 6.111], [9.697, 0.659, 3.287], [10.231, 2.194, 8.283], [0.108, 3.751, 6.294], [5.368, 7.073, 5.05], [8.47, 8.731, 3.532], [9.001, 7.067, 9.224], [2.37, 9.759, 6.765], [6.972, 6.943, 7.047]], "Y": [[1.143, 5.539, 4.829], [1.788, 7.753, 7.903], [6.128, 9.009, 4.216], [4.186, 0.719, 2.563], [1.131, 0.545, 8.212], [0.929, 0.469, 1.789], [4.279, 0.277, 7.206], [9.817, 8.888, 10.283], [1.013, 4.201, 8.247], [6.452, 4.214, 8.884]]}}, "structure_relaxed_by_dft": {"cubic_cell_side_angstrom": 10.654, "positions_angstrom": {"Hf": [[4.911, 7.186, 7.236], [8.339, 10.295, 2.108], [4.332, 3.365, 6.211], [6.631, 5.414, 5.352], [9.279, 5.728, 0.154], [8.939, 2.989, 6.876], [9.807, 9.984, 4.954], [4.351, 6.192, 3.371], [3.626, 2.159, 10.047], [3.859, 9.328, 10.463], [1.302, 7.901, 1.985], [2.637, 8.901, 4.947], [9.381, 2.971, 2.853], [8.976, 6.714, 7.209], [1.295, 2.313, 5.269], [3.467, 5.811, 10.349], [8.763, 6.647, 3.169], [9.772, 2.281, 10.259], [2.21, 3.335, 2.194], [6.753, 1.023, 10.312], [6.268, 6.983, 0.783], [7.054, 1.759, 4.817], [7.417, 10.022, 7.125], [6.031, 3.875, 1.828]], "O": [[2.43, 5.764, 8.691], [6.258, 0.103, 8.622], [2.748, 1.717, 6.501], [3.225, 0.229, 9.195], [2.756, 7.502, 3.458], [0.299, 6.432, 6.827], [1.974, 2.505, 9.031], [8.627, 6.078, 5.14], [10.294, 4.259, 9.985], [9.236, 4.865, 2.105], [4.133, 9.957, 4.318], [2.159, 1.612, 3.533], [9.088, 8.889, 6.675], [8.437, 1.706, 1.173], [4.912, 0.457, 0.429], [2.519, 4.074, 5.775], [2.834, 7.506, 0.481], [5.118, 5.145, 7.015], [0.58, 3.619, 3.704], [2.883, 4.026, 0.317], [3.074, 7.245, 6.126], [0.224, 6.946, 0.516], [2.658, 1.595, 1.052], [0.841, 9.303, 4.129], [8.223, 7.348, 1.236], [5.667, 9.202, 6.541], [8.514, 4.772, 7.753], [7.638, 10.417, 5.109], [0.239, 2.63, 1.433], [5.455, 7.803, 2.468], [0.04, 0.519, 10.337], [0.105, 6.808, 3.308], [2.633, 5.096, 3.025], [4.391, 2.928, 2.434], [5.262, 6.074, 9.51], [0.12, 0.748, 5.951], [2.605, 9.679, 1.591], [8.981, 2.626, 4.837], [7.879, 2.434, 9.34], [7.842, 1.278, 6.86], [3.856, 8.296, 8.618], [4.841, 5.545, 1.441], [5.656, 8.573, 10.54], [0.516, 9.165, 8.724], [5.656, 2.899, 0.039], [6.541, 0.186, 2.843], [7.265, 5.054, 0.252], [6.854, 5.647, 3.204], [4.948, 4.522, 4.492], [4.72, 2.695, 8.189], [7.227, 2.896, 3.105], [5.16, 1.618, 5.416], [7.974, 10.087, 0.142], [10.39, 9.271, 1.648], [6.885, 3.501, 6.074], [9.655, 0.666, 3.285], [10.203, 2.186, 8.248], [0.103, 3.74, 6.268], [5.352, 7.044, 5.038], [8.454, 8.7, 3.535], [8.959, 7.042, 9.209], [2.343, 9.726, 6.743], [6.951, 6.922, 7.025]], "Y": [[1.121, 5.511, 4.836], [1.786, 7.735, 7.89], [6.114, 8.978, 4.214], [4.18, 0.736, 2.585], [1.134, 0.549, 8.183], [0.928, 0.471, 1.793], [4.265, 0.248, 7.189], [9.781, 8.864, 10.244], [1.011, 4.201, 8.216], [6.434, 4.199, 8.849]]}}, "run_times": ["melt and quench on the learned potential PET-MAD-S 1.6 (with VASP's single points, to correct its pressure), 5 runs (97 to 100 atoms): 4,051 to 10,720 s each on 4 vCPUs (AMD EPYC, Intel Xeon).", "r²SCAN+rVV10 relaxation in VASP, 6 runs (97 to 100 atoms): 378 to 1,095 s each on 16 vCPUs (AMD EPYC, Intel Xeon).", "r²SCAN response to a field in VASP, 4 runs (97 to 100 atoms): 958 to 2,003 s each on 16 vCPUs (AMD EPYC, Intel Xeon).", "r²SCAN+rVV10 force constants in VASP, 4 runs (97 to 100 atoms): 300 to 747 s each on 16 vCPUs (AMD EPYC).", "r²SCAN+rVV10 elastic constants in VASP, 6 runs (97 to 100 atoms): 852 to 1,423 s each on 16 vCPUs (AMD EPYC, Intel Xeon).", "HSE06 levels in VASP, 4 runs (97 to 100 atoms): 269 to 368 s each on 16 vCPUs (AMD EPYC).", "r²SCAN optical spectrum in VASP, 4 runs (97 to 100 atoms): 482 to 934 s each on 16 vCPUs (AMD EPYC, Intel Xeon).", "melt and quench on the learned potential PET-MAD-S 1.6 (97 atoms): 6,568 s on 4 vCPUs (AMD EPYC)."]}